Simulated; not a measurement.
{"formula": "TiNbSnC", "space_group": "P-3m1", "property": "plasma frequency and Fermi velocity", "method": {"name": "r²SCAN", "program": "The DFT code and BoltzTraP2 26.3.1", "known_error": "In our tests on 28 metals, its plasma frequencies missed the measured ones by 13% in the median and were mostly too high, most of all in the magnets Fe and FeSn, at 1.7 and 2.6 times the measured."}, "notes": ["BoltzTraP2 interpolated the bands from 550 irreducible k-points. The sums over the Fermi surface are at 300 K, without spin–orbit coupling. The plasma frequency is Drude's, unscreened. All electrons are taken to have one mean free path λ, which isn't calculated. Correlations that make electrons heavier are left out."], "values": {"plasma_frequency_eV": 4.64, "rms_fermi_velocity_1e5_m_per_s": 5.32, "resistivity_times_mean_free_path_1e-16_ohm_m2": 13.1, "lowest_plasma_frequency_eV": 2.37, "highest_plasma_frequency_eV": 5.43, "resistivity_times_mean_free_path_along_best_axis_1e-16_ohm_m2": 9.64, "resistivity_times_mean_free_path_along_worst_axis_1e-16_ohm_m2": 44.6}, "structure": {"cell": {"a": 3.21, "c": 13.802}, "sites": [["Ti", "2d", "1/3", "2/3", 0.0796], ["Nb", "2d", "1/3", "2/3", 0.4153], ["Sn", "2d", "1/3", "2/3", 0.7539], ["C", "1a", 0, 0, 0], ["C", "1b", 0, 0, 0.5]], "relaxed_in": "r²SCAN", "starting_structure": "a calculated one from the Open Quantum Materials Database"}, "ground_state": {"method": "r²SCAN", "program": "dft", "energy_above_hull_meV_per_atom": 6, "magnetic_order": "none"}, "notes_on_the_results": {"notes": ["The plasma frequency is 5.43 eV in the ab plane and 2.37 along c, with a root mean square of 4.64. On their own k-mesh, these sums have 0.45 states per eV and atom at the Fermi level.", "The resistivity times λ is 9.64 × 10⁻¹⁶ Ω m² in the ab plane and 44.6 along c, with a harmonic mean of 13.1."]}, "run_times": {"this_property": ["r²SCAN single point with band energies (8 atoms, 432 k-points, bands at 100 k-points): 31 s on 4 vCPUs (Intel Xeon).", "r²SCAN single point with band energies, 4 runs (8 atoms, 432 k-points): from 10 s (bands at 198 k-points) to 17 s (bands at 320 k-points) on 16 vCPUs, summing to 53 s.", "BoltzTraP2, band interpolation and Boltzmann transport, 3 runs (8 atoms, 6 bands): from 7 s (100 irreducible k-points) to 7 s (550 irreducible k-points) on 4 vCPUs (AMD EPYC), summing to 21 s.", "Together these used 18 vCPU-minutes."]}}